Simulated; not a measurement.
{"formula": "YTa3C4", "space_group": "Cmmm", "property": "orbital make-up of the electronic states", "method": {"name": "r²SCAN, with Löwdin's projections of the states", "program": "our DFT code", "known_error": "In our tests on 61 crystals, our DFT code and VASP agreed within 0.05 eV on a centre and 1 point on a share nine times in ten, but another choice of orbitals often changes a share by 10 to 60% of itself, and typically moves a centre by 0.1 eV, or by 0.3 for an early metal's d and 0.7 for a metal's p."}, "notes": ["Our DFT code projects the states on free atoms' orbitals, made orthogonal by Löwdin's method, and our own script averages over energy, so counts and shares are approximate.", "A shell's centre is the mean energy of the middle 80% of its filled states, over all its element's atoms, and its marks are the means around their 10% and 90% points. Its count includes its share of the bonds, so a formally empty shell has one too.", "Energies are from the Fermi level, and states are counted down to −17 eV. A shell may have gaps between its marks, so its centre is a mean and needn't be a level. Weight in a distant band can pull a mark far out, and the centre too.", "Densities of states are of both spins, and are converged to about 5%, except beside narrow peaks and in dips. Those at the Fermi level are averaged over about 0.1 eV, so beside a steep edge they take in its tail.", "The rest of the states lies in shells that aren't named, such as most elements' outer s, or in no orbital, as between the atoms. Most metals' empty p shells aren't projected on, so their neighbours' counts and shares take in part of that weight.", "The d shell of Y is wide enough to take in part of the neighbours' states, so its weight in the filled states and at the Fermi level can be too high.", "These states are calculated without spin–orbit coupling, which would split Ta 5d."], "values": {"filled_shells": {"Y 4d": {"electrons_per_atom": 2.2, "centre_eV": null, "lower_mark_eV": null, "upper_mark_eV": -1.6}, "Ta 5d": {"electrons_per_atom": 3.6, "centre_eV": null, "lower_mark_eV": null, "upper_mark_eV": -1.5}, "C 2p": {"electrons_per_atom": 3.3, "centre_eV": -3.96, "lower_mark_eV": -6.0, "upper_mark_eV": -1.7}}, "states_at_the_fermi_level_per_eV_per_atom": 0.27, "mean_states_per_eV_per_atom_in_ranges_from_the_fermi_level": {"−1.5 to 0 eV": 0.2, "−0.3 to 0 eV": 0.27, "0 to 0.3 eV": 0.27, "0 to 1.5 eV": 0.32}, "shares_at_the_fermi_level_percent": {"Ta 5d": 59, "C 2p": 27, "Y 4d": 9, "the rest": 5}, "states_at_the_fermi_level_per_eV_per_atom_of_its_element": {"Y 4d": 0.19, "Ta 5d": 0.43, "C 2p": 0.15}}, "structure": {"cell": {"a": 6.523, "b": 9.151, "c": 3.222}, "sites": [["Y", "2a", 0, 0, 0], ["Ta", "2b", 0.5, 0, 0], ["Ta", "4f", 0.25, 0.25, 0.5], ["C", "4h", 0.27, 0, 0.5], ["C", "4i", 0, 0.2585, 0]], "relaxed_in": "r²SCAN", "starting_structure": "a calculated one from the Alexandria database"}, "ground_state": {"method": "r²SCAN", "program": "our DFT code", "energy_above_hull_meV_per_atom": 35, "magnetic_order": "none"}, "notes_on_the_results": {"notes": ["Part of Y 4d lies far down, among the s bands, which pull its lower mark down to −11.6 eV, and can pull its centre too, which comes out at −4.62 eV, so neither is given as a value.", "Part of Ta 5d lies far down, among the s bands, which pull its lower mark down to −10.4 eV, and can pull its centre too, which comes out at −4.56 eV, so neither is given as a value.", "Within 1.5 eV of the Fermi level the density of states, per eV and atom and averaged over about 0.1 eV, is highest (0.38) at +0.95 eV. Within 1.5 eV of the Fermi level it is lowest (0.14) at −1.35 eV."]}, "run_times": {"this_property": ["Our DFT code, r²SCAN single point with density of states (8 atoms, 539 k-points, 3,380-point k-mesh for the density of states): 13 s on 16 vCPUs (AMD EPYC)."]}}